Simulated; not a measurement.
{"formula": "Ta3MoFe2", "space_group": "P4/mmm", "property": "magnetocrystalline anisotropy and orbital moments", "method": {"name": "r²SCAN with spin–orbit coupling, in the projected form, by second variation, summed by tetrahedra", "program": "dft", "known_error": "On 20 ferromagnetic metals in our tests, given their measured structures and orders, it had the measured easy direction for 16 and the anisotropy constant within a factor of two for 10, but another order can reverse its sign. r²SCAN has no unique form for spins that can tilt. On 60 random magnets with small cells, in the DFT code but with smearing, older PAW data and coarser k-meshes, the spin–orbit part in its multicollinear form, which we trust less, differed from the projected form's by a median of 21%, and had the other sign for 6. In the projected form, second variation came within 10% of self-consistent runs for 56 of the 58 of those that had both."}, "notes": ["In the calculated order, spins are opposed in all of the Fe–Fe pairs at 2.92 Å and in none at 3.14 Å. The real crystal's pattern can be another.", "With so heavy an element, second variation can be a third off a self-consistent result.", "The anisotropy is for 0 K, and includes the dipolar energy. We haven't tested the orbital moments against measurements.", "An element's sites are numbered as they come in the structure.", "The remaining notes are on the crystal's structure and ground state.", "r²SCAN puts the magnetic metals Cr, Fe and Co too low in energy beside many of their compounds, so one that has been made can seem unstable, most of all where that element is among its competing phases.", "r²SCAN can give a metal moments that are too large, or that the real one lacks, and can choose the wrong order."], "values": {"anisotropy_constant_MJ_per_m3": 6.65, "anisotropy_energy_meV_per_magnetic_atom": 1.9, "easy_axis": "c", "direction_is_clear_of_the_k_point_error": true, "orbital_moments_μB": {"spins along c": {"Ta2": 0.004, "Mo": -0.012, "Fe": 0.049}, "spins along a": {"Ta2": -0.013, "Mo": -0.011, "Fe": 0.038}}}, "structure": {"cell": {"a": 3.142, "c": 9.206}, "sites": [["Ta", "1a", 0, 0, 0], ["Ta", "2g", 0, 0, 0.327], ["Mo", "1d", 0.5, 0.5, 0.5], ["Fe", "2h", 0.5, 0.5, 0.1588]], "relaxed_in": "r²SCAN", "starting_structure": "a calculated one from the Alexandria database"}, "ground_state": {"method": "r²SCAN", "program": "dft", "energy_above_hull_meV_per_atom": 59, "magnetic_order": "antiferromagnetic"}, "notes_on_the_results": {"notes": ["Spin–orbit coupling is added to the collinear state by second variation. In r²SCAN the spin moments within atomic spheres are Ta2 ±0.17, Mo ±0.07, Fe ±1.61 μB.", "The easy axis is c. Spins at right angles to it, along a, cost 1.89 meV per magnetic atom more, so K = 6.65 MJ/m³, to within about 0.14 from the k-points and how they are summed.", "In meV per magnetic atom, the energy along a less that along c is made of +1.98 from spin–orbit coupling in second variation with smearing, −0.08 from removing the smearing and −0.02 from the dipolar fields between the atoms (without a sample's shape). Half the change in each element's spin–orbit energy is Ta +2.09, Mo −0.05, Fe −0.13. That splits what two elements cause together equally between them, and would add up to the first part if second order were exact.", "Orbital moments are means over a site's atoms, projected on orthogonalised (Löwdin) atomic orbitals, in second variation, and positive where parallel to the atom's spin.", "The dipolar part is summed over the spin density of the run without spin–orbit coupling. It leaves out each atom's field on itself, taking an atom to be all the points that lie nearest to it.", "In its projected form, r²SCAN sees the spin density only along the direction that is being tested, so a tilt of the spins away from that direction has no exchange field.", "The finest k-mesh has 1,568 points. The directions' energies are summed on it by tetrahedra, which have no smearing but converge more slowly with the k-mesh. The density, the spin and orbital moments and the elements' shares have a Gaussian smearing of 0.1 eV. The PAW data and the cutoff, of 561 eV, are the defaults of the DFT code."]}, "run_times": {"this_property": ["r²SCAN single point (12 atoms, 196 k-points, spin-polarised): 45 s on 4 vCPUs (Intel Xeon).", "NumPy and SciPy, dipolar sum over the spin density: 7 s on 4 vCPUs (Intel Xeon).", "r²SCAN single point with force-theorem magnetic anisotropy, continued from the converged state, 2 runs (12 atoms, 196 k-points, spin-polarised): 2.6 min and 5.7 min (1,568-point k-mesh for the non-self-consistent bands) on 4 vCPUs (Intel Xeon).", "Together these used 37 vCPU-minutes."]}}